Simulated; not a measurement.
{"formula": "RbNbB2O6", "space_group": "Pmn2_1", "property": "Bader charges", "method": {"name": "r²SCAN, with Bader's analysis of the density", "program": "our DFT code", "known_error": "In our tests on over 100 crystals, our DFT code's and VASP's mean charges of an element differed by 0.01 e in the median, and by about 0.3 e at most, in perchlorates, where our DFT code's match a calculation with all the electrons."}, "notes": ["Sites are numbered by element in the order of the structure's list, and are given only where an element's atoms differ by 0.05 e or more.", "A Bader charge is not an oxidation state: in a salt it's usually smaller, and in an alloy it also counts how the atoms share the space.", "Our own script averages the atoms' charges, and gives any maximum of the density on a bond between two like atoms of a non-metal or metalloid to those atoms.", "The remaining notes are on the crystal's structure and ground state.", "In a wide-gap oxide of Ti, V, Nb, Ta, Mo or W, the gap in r²SCAN is typically 0 to 15% below the measured edge of absorption, by our tests."], "values": {"mean_charges_e": {"Rb": 0.91, "Nb": 2.93, "B": 2.42, "O": -1.45}, "charges_of_unlike_sites_e": {"O1": -1.64, "O2": -1.13, "O3": -1.49, "O4": -1.47}, "mean_basin_volumes_Å3": {"Rb": 27.3, "Nb": 9.0, "B": 1.7, "O": 16.8}}, "structure": {"cell": {"a": 7.482, "b": 3.971, "c": 9.471}, "sites": [["Rb", "2a", 0, 0.0467, 0], ["Nb", "2a", 0, 0.3229, 0.3962], ["B", "4b", 0.1652, 0.5172, 0.6837], ["O", "2a", 0, 0.5483, 0.7515], ["O", "2a", 0, 0.8714, 0.3972], ["O", "4b", 0.1811, 0.3862, 0.5525], ["O", "4b", 0.1906, 0.368, 0.2555]], "relaxed_in": "r²SCAN", "starting_structure": "a calculated one from the Materials Cloud three-dimensional crystals database, as copied in the data set Massive Atomic Diversity"}, "ground_state": {"method": "r²SCAN", "program": "our DFT code", "energy_above_hull_meV_per_atom": 0, "magnetic_order": "none"}, "run_times": {"this_property": ["Our DFT code, r²SCAN single point with Bader charges (20 atoms, 144 k-points): 35 s on 4 vCPUs (AMD EPYC)."]}}